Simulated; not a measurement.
{"formula": "RaGaSnH", "space_group": "P3m1", "property": "relaxed structure and formation energy", "method": {"name": "r²SCAN+rVV10", "program": "dft", "known_error": "On compounds with a large volume per atom in our tests, it missed measured formation enthalpies by 0.06 eV per atom and volumes by 1.7% on average."}, "notes": ["A learned potential took the relaxation's first steps, and DFT finished it. No distortion of lower symmetry was looked for, except any that an order of spins or orbitals brings, so the crystal may be unstable against one.", "The values with spin–orbit coupling rest on a further run, with no atom moved. All the others leave it out.", "The hull is built from a list of measured and predicted phases of these elements, in the same method. Most of those were relaxed by a learned potential and then loosely by DFT, which in a few left the potential's cell as it was.", "The formation energy leaves out zero-point energy, which matters with so much hydrogen.", "The formation energy is relative to bcc Ra, α-Ga, grey Sn and H₂ molecules.", "Our list of phases has no other structure of this formula, so none was compared.", "Nearly all the compounds of Ra from which the hull is built are copies of like elements' compounds, so a missing competing phase is likelier than usual.", "Radium has no stable isotope, so this crystal is radioactive.", "With spin–orbit coupling a gap in r²SCAN+rVV10 is usually too narrow, so it needn't be nearer the real one than the gap without."], "caution": "Some of these results are doubtful; see the notes after them.", "values": {"formation_energy_eV_per_atom": -0.573, "energy_above_hull_meV_per_atom": 0, "cohesive_energy_eV_per_atom": 3.2, "band_gap_eV": 0.43, "gap_is_direct": true, "least_direct_gap_eV": 0.43, "density_g_per_cm3": 6.83, "volume_Å3_per_atom": 25.27, "magnetic_order": "none", "formation_energy_with_spin_orbit_eV_per_atom": -0.574, "band_gap_with_spin_orbit_eV": 0.3, "least_direct_gap_with_spin_orbit_eV": 0.3, "dimensions_of_bonding": 3, "is_polar": true, "nearest_neighbours_Å": {"Ga–H": 1.71, "Ga–Sn": 2.73, "Ra–H": 2.73}, "neighbours": {"Ra": "3 H at 2.73 Å, 3 Ga at 3.55 Å and 3 Sn at 3.67 Å [3 more Sn at 4.00 Å]", "Ga": "1 H at 1.71 Å, 3 Sn at 2.73 Å and 3 Ra at 3.55 Å", "Sn": "3 Ga at 2.73 Å and 3 Ra at 3.67 Å [3 more Ra at 4.00 Å]", "H": "1 Ga at 1.71 Å and 3 Ra at 2.73 Å [HGaRa₃ tetrahedron, angles 104 to 115°]"}, "lowest_mixture_of_other_formulas": [{"formula": "RaGa2H2", "space_group": "P-3m1", "share_of_atoms": 0.625, "formation_energy_eV_per_atom": -0.504, "structure_is_by_analogy": true}, {"formula": "RaSn2", "space_group": "P-3m1", "share_of_atoms": 0.375, "formation_energy_eV_per_atom": -0.642, "structure_is_by_analogy": true}], "energy_above_that_mixture_meV_per_atom": -17}, "structure": {"cell": {"a": 4.599, "c": 5.518}, "sites": [["Ra", "1a", 0, 0, 0], ["Ga", "1b", "1/3", "2/3", 0.4262], ["Sn", "1c", "2/3", "1/3", 0.5416], ["H", "1b", "1/3", "2/3", 0.116]], "relaxed_in": "r²SCAN+rVV10", "before_relaxation": {"source": "a guess, made by putting other elements into another crystal's structure, with its cell estimated from like compounds, by learned potentials and a fit to DFT's volumes", "space_group": "P3m1", "cell": {"a": 4.658, "c": 5.514}, "sites": [["Ra", "1a", 0, 0, 0], ["Ga", "1b", "1/3", "2/3", 0.4284], ["Sn", "1c", "2/3", "1/3", 0.54], ["H", "1b", "1/3", "2/3", 0.1154]]}}, "notes_on_the_results": {"notes": ["With a gap as narrow as this crystal's, r²SCAN+rVV10 can put the wrong valley lowest, as it does in Ge.", "Through its 3 H, Ra shares corners with 6 Ra (Ra–H–Ra 115°). That count leaves out Ga and Sn.", "The relaxed crystal is itself among the listed phases, one built by analogy with a form of BaGaSnH.", "No moments survive from a start with parallel spins.", "The band gap is direct, at A.", "Spin–orbit coupling changes the gap by at most a third, and on average narrows the direct gaps by under a third of the least one, so the bands are taken not to be inverted by it.", "In r²SCAN+rVV10, a gap as narrow as this crystal's is often half the real one, or less."]}, "run_times": {"relaxation_and_ground_state": ["The learned potential PET-MAD, first guess at the structure, which DFT may not use (4 atoms): 13 s on 4 vCPUs (Intel Xeon).", "r²SCAN+rVV10 single point, 3 runs (4 atoms): from 19 s (144 k-points) to 38 s (100 k-points, spin-polarised) on 4 vCPUs (Intel Xeon), summing to 80 s.", "r²SCAN+rVV10 relaxation (4 atoms, 240 k-points, 8 steps): 2.2 min on 4 vCPUs (Intel Xeon).", "r²SCAN+rVV10 single point with band energies, 2 runs (4 atoms, 288 k-points): 16 s (bands at 3 k-points) and 22 s (bands at 132 k-points) on 4 vCPUs (Intel Xeon).", "r²SCAN+rVV10+SOC single point with band energies (4 atoms, 144 k-points, bands at 6 k-points): 46 s on 4 vCPUs (Intel Xeon).", "r²SCAN+rVV10+SOC single point with band energies (4 atoms, 144 k-points, with a search for the band edges over many further k-points): 34 s on 16 vCPUs (Intel Xeon).", "Together these used 30 vCPU-minutes."]}}